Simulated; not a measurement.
{"material": "amorphous Bi₆₁La₂₅Si₁₄ oxide", "family": "optical oxide films and glasses", "design": {"base": "Bi", "second": "La", "second_percent": 25, "third": "Si", "third_percent": 14, "fourth": null, "fourth_percent": 0}, "nominal_atomic_percent": {"Bi": 23.74, "La": 9.73, "O": 61.09, "Si": 5.45}, "method": "One cell of this glass, which learned potentials quenched from the melt and DFT then relaxed. One cell's values scatter about the glass's. Springs kept the hot anions from pairing. So fast a quench leaves more disorder than a real glass has, and the composition may really crystallise or unmix. VASP then calculated the cells in r²SCAN+rVV10 at one k-point, without spin. A cell counts as relaxed if no force is over 0.15 eV/Å. A learned potential proposes how the ions follow a strain or a field, and directions in which it slides are pinned. That can leave one cell's modulus a fifth too high. The moduli are Voigt's averages, an upper bound. Neighbours are counted within 1.32 times the cation's usual distance to its three nearest anions, and their means are over the cations. The mean bond length averages each kind of bond's median. The formation energy is from the elements' crystals and molecules, whose runs had their own cutoff and k-meshes, with no correction. The electrons' responses are plain r²SCAN's. The spectrum is of independent electrons on a finer mesh, with the empty bands raised by HSE06's shift. Tauc's line is fitted where α is 30,000 to 200,000 per cm, and no gap is given where it ends well below the cells' lowest transitions. The index is at 633 nm, from ε∞ in a finite field, with that spectrum's dispersion.", "check_against_measurements": {"summary": "Against measurements on dense films and bulk glasses of oxides and oxynitrides, this method's mean error, and its root-mean-square error in a change, were: density 1% low and 5% (45 cases); Young's modulus 18% low and 21% (29 cases); index 1% high and 3% (34 cases); dielectric constant κ 3% low and 37% (76 cases); Tauc gap 13% low and 23% (31 cases, and 1 with no value). Over amorphous materials of all sorts, they were 1% high and 2% for 50 bond lengths, and 1% high and 13% for 53 coordination numbers. No formation energy or thermal conductivity was compared.", "properties": {"density": {"bar": "met", "least_change_taken_as_resolved": "12%"}, "Young's modulus": {"bar": "missed, with an error in a change of 21% (23% among films), against a bar of 11% and 64% for predicting no change", "least_change_taken_as_resolved": "26%"}, "refractive index": {"bar": "missed, with an error in a change of 4.1% among films, against a bar of 3.5% and 19% for predicting no change", "least_change_taken_as_resolved": "7%"}, "dielectric constant κ": {"bar": "missed, with an error in a change of 37% (45% among films), against a bar of 15% and 90% for predicting no change", "least_change_taken_as_resolved": "57%"}, "Tauc gap": {"bar": "missed, with an error in a change of 23%, against a bar of 9% and 39% for predicting no change", "least_change_taken_as_resolved": "26%"}, "mean bond length": {"bar": "missed, with an error in a change of 2.7% among films, against a bar of 2% and 22% for predicting no change", "least_change_taken_as_resolved": "4%"}, "mean coordination number": {"bar": "missed, with an error in a change of 13% (15% among films), against a bar of 10% and 69% for predicting no change", "least_change_taken_as_resolved": "17%"}}}, "atoms_in_the_cell": {"Bi": 24, "La": 10, "O": 61, "Si": 5}, "density_g_per_cm3": 7.326, "youngs_modulus_gpa": 54.992, "mean_coordination": 5.231, "mean_bond_length_angstrom": 2.28, "formation_energy_ev_per_atom": -2.173, "bulk_modulus_gpa": 46.635, "shear_modulus_gpa": 21.094, "failures": [], "structure_from_the_learned_potential": {"cubic_cell_side_angstrom": 12.002, "positions_angstrom": {"Bi": [[7.383, 5.67, 2.254], [2.006, 10.785, 0.041], [1.054, 0.783, 7.424], [7.683, 2.292, 0.612], [10.068, 11.796, 1.77], [7.529, 10.946, 10.779], [10.405, 0.151, 5.376], [9.496, 8.803, 4.056], [4.63, 3.525, 3.452], [0.548, 7.826, 0.006], [0.234, 1.872, 10.792], [7.049, 11.26, 4.995], [6.242, 9.334, 1.655], [1.675, 4.501, 4.881], [4.829, 0.52, 2.075], [4.993, 7.534, 10.161], [2.536, 4.811, 8.46], [11.087, 4.002, 7.4], [8.618, 7.821, 11.715], [2.81, 10.149, 8.609], [4.43, 7.141, 6.244], [9.577, 4.441, 10.698], [7.735, 3.68, 5.054], [0.177, 8.745, 6.394]], "La": [[4.646, 1.643, 6.618], [10.849, 10.631, 9.398], [1.387, 1.208, 3.207], [4.108, 1.357, 10.192], [3.591, 10.157, 4.891], [6.092, 4.158, 8.775], [2.156, 4.016, 0.829], [10.673, 3.507, 2.311], [3.313, 7.188, 2.117], [8.359, 1.284, 8.299]], "O": [[1.298, 6.149, 1.047], [2.947, 5.66, 6.511], [0.399, 2.306, 0.813], [6.246, 3.534, 6.471], [3.196, 11.621, 3.0], [7.474, 10.695, 8.611], [11.165, 4.497, 5.207], [10.749, 0.606, 7.684], [3.106, 11.762, 7.122], [4.454, 0.062, 0.079], [9.304, 10.958, 3.542], [2.459, 8.735, 11.513], [11.124, 8.424, 8.456], [0.727, 0.858, 5.394], [11.205, 8.81, 2.9], [6.53, 5.199, 4.077], [9.722, 2.615, 0.168], [5.859, 8.48, 8.358], [0.888, 3.507, 3.048], [2.247, 11.812, 10.081], [0.272, 11.196, 2.5], [8.438, 3.555, 9.212], [0.694, 10.578, 7.65], [5.784, 10.0, 3.628], [3.692, 7.853, 4.329], [6.293, 5.8, 10.918], [8.845, 5.27, 6.015], [1.099, 3.538, 7.047], [1.171, 9.76, 4.553], [3.282, 5.018, 3.035], [9.119, 0.214, 10.199], [0.092, 10.392, 11.258], [5.617, 0.733, 4.697], [3.183, 8.739, 6.839], [8.286, 8.778, 1.658], [0.588, 6.865, 10.077], [5.694, 7.365, 1.898], [8.145, 3.468, 2.295], [10.623, 1.392, 3.083], [3.137, 2.854, 4.924], [9.549, 5.542, 3.431], [3.859, 5.658, 11.996], [9.937, 6.448, 9.753], [9.231, 9.628, 10.928], [8.387, 0.916, 5.99], [4.543, 5.996, 8.704], [11.727, 5.942, 7.788], [3.835, 3.183, 8.234], [10.631, 7.186, 5.241], [1.654, 8.979, 2.046], [5.83, 4.458, 1.279], [5.706, 10.517, 6.603], [6.769, 8.593, 11.146], [10.448, 9.877, 5.768], [6.05, 1.646, 8.669], [2.108, 2.771, 10.678], [4.916, 10.821, 9.16], [7.949, 0.412, 1.427], [11.372, 3.696, 9.912], [3.531, 2.297, 1.982], [5.094, 3.479, 10.955]], "Si": [[0.585, 9.686, 3.032], [5.245, 4.858, 11.804], [5.995, 10.099, 8.162], [10.057, 5.702, 4.97], [11.328, 6.92, 9.05]]}}, "structure_relaxed_by_dft": {"cubic_cell_side_angstrom": 11.946, "positions_angstrom": {"Bi": [[7.348, 5.648, 2.245], [2.075, 10.737, 0.089], [1.05, 0.845, 7.382], [7.641, 2.298, 0.623], [10.024, 11.742, 1.73], [7.5, 10.903, 10.762], [10.363, 0.153, 5.325], [9.423, 8.749, 3.996], [4.66, 3.473, 3.486], [0.638, 7.794, 11.85], [0.248, 1.83, 10.731], [7.027, 11.232, 4.95], [6.185, 9.275, 1.6], [1.683, 4.462, 4.901], [4.84, 0.437, 2.09], [4.909, 7.489, 10.22], [2.447, 4.724, 8.496], [10.951, 3.938, 7.341], [8.637, 7.775, 11.698], [2.728, 10.129, 8.587], [4.354, 7.122, 6.333], [9.521, 4.415, 10.643], [7.752, 3.675, 5.048], [0.188, 8.677, 6.337]], "La": [[4.681, 1.59, 6.598], [10.814, 10.566, 9.345], [1.397, 1.198, 3.161], [4.095, 1.322, 10.144], [3.539, 10.117, 4.882], [6.024, 4.14, 8.73], [2.193, 3.973, 0.829], [10.641, 3.515, 2.353], [3.286, 7.126, 2.164], [8.35, 1.296, 8.273]], "O": [[1.317, 6.069, 1.04], [2.867, 5.623, 6.541], [0.432, 2.241, 0.829], [6.2, 3.529, 6.428], [3.157, 11.522, 2.982], [7.417, 10.651, 8.582], [11.106, 4.427, 5.099], [10.678, 0.655, 7.633], [3.059, 11.735, 7.064], [4.321, 11.861, 0.092], [9.212, 10.915, 3.505], [2.642, 8.678, 11.484], [11.03, 8.388, 8.37], [0.677, 0.832, 5.338], [11.104, 8.781, 2.77], [6.512, 5.188, 4.092], [9.708, 2.637, 0.192], [5.638, 8.539, 8.347], [0.913, 3.486, 3.017], [2.134, 11.861, 10.057], [0.271, 11.143, 2.409], [8.391, 3.593, 9.082], [0.683, 10.559, 7.622], [5.693, 10.051, 3.541], [3.669, 7.832, 4.358], [6.322, 5.723, 10.903], [8.872, 5.303, 5.996], [1.055, 3.466, 7.016], [1.128, 9.694, 4.475], [3.29, 4.978, 3.081], [9.105, 0.239, 10.178], [0.201, 10.136, 11.113], [5.592, 0.778, 4.588], [3.026, 8.714, 6.84], [8.236, 8.729, 1.718], [0.795, 6.928, 9.844], [5.665, 7.291, 1.92], [8.094, 3.408, 2.372], [10.582, 1.375, 3.09], [3.127, 2.786, 4.944], [9.515, 5.583, 3.38], [3.88, 5.652, 11.941], [10.079, 6.484, 9.908], [9.237, 9.614, 10.95], [8.265, 0.939, 5.954], [4.447, 5.98, 8.724], [11.612, 5.889, 7.722], [3.801, 3.11, 8.205], [10.698, 7.163, 5.154], [1.642, 8.924, 1.973], [5.795, 4.376, 1.311], [5.631, 10.583, 6.582], [6.783, 8.547, 11.082], [10.407, 9.841, 5.707], [6.054, 1.662, 8.663], [2.085, 2.829, 10.585], [4.848, 10.927, 9.133], [7.872, 0.363, 1.36], [11.287, 3.649, 9.784], [3.567, 2.249, 1.999], [5.048, 3.424, 10.934]], "Si": [[0.552, 9.627, 2.951], [5.249, 4.805, 11.771], [5.901, 10.144, 8.149], [10.064, 5.698, 4.916], [11.353, 6.909, 8.982]]}}, "run_times": ["melt and quench on the learned potential PET-MAD-S 1.6 (with VASP's single points, to correct its pressure), 6 runs (98 to 103 atoms): 7,424 to 17,188 s each on 4 vCPUs (AMD EPYC).", "r²SCAN+rVV10 relaxation in VASP, 6 runs (98 to 103 atoms): 932 to 4,148 s each on 16 vCPUs (AMD EPYC, Intel Xeon).", "r²SCAN response to a field in VASP, with no result: 13,795 s on 16 vCPUs (AMD EPYC).", "r²SCAN+rVV10 elastic constants in VASP, 6 runs (98 to 103 atoms): 1,102 to 3,177 s each on 16 vCPUs (AMD EPYC, Intel Xeon).", "HSE06 levels in VASP, 4 runs (98 to 103 atoms): 278 to 548 s each on 16 vCPUs (AMD EPYC).", "r²SCAN optical spectrum in VASP, 4 runs (98 to 103 atoms): 626 to 2,550 s each on 16 vCPUs (AMD EPYC, Intel Xeon).", "r²SCAN response to a field in VASP, 3 runs (98 to 103 atoms): 2,321 to 2,502 s each on 16 vCPUs (AMD EPYC).", "r²SCAN response to a field in VASP (again, by damped steps, as the Born charges had missed their sum rule) (98 atoms): 2,829 s on 16 vCPUs (AMD EPYC).", "r²SCAN+rVV10 force constants in VASP, 3 runs (98 to 103 atoms): 750 to 1,013 s each on 16 vCPUs (AMD EPYC)."]}